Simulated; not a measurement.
{"formula": "La2Pt3AlGe4", "space_group": "P-4m2", "property": "Bader charges", "method": {"name": "r²SCAN, with Bader's analysis of the density", "program": "our DFT code", "known_error": "In our tests on over 100 crystals, our DFT code's and VASP's mean charges of an element differed by 0.01 e in the median, and by about 0.3 e at most, in perchlorates, where our DFT code's match a calculation with all the electrons."}, "notes": ["Sites are numbered by element in the order of the structure's list, and are given only where an element's atoms differ by 0.05 e or more.", "A Bader charge is not an oxidation state: in a salt it's usually smaller, and in an alloy it also counts how the atoms share the space.", "Our own script averages the atoms' charges, and gives any maximum of the density on a bond between two like atoms of a non-metal or metalloid to those atoms.", "Electrons between the atoms, as in an electride, count as an atom's unless the density has a maximum there.", "The values leave out spin–orbit coupling."], "structure": {"cell": {"a": 4.312, "c": 10.526}, "sites": [["La", "2g", 0, 0.5, 0.2564], ["Pt", "1a", 0, 0, 0], ["Pt", "2g", 0, 0.5, 0.6227], ["Al", "1b", 0.5, 0.5, 0], ["Ge", "1c", 0.5, 0.5, 0.5], ["Ge", "1d", 0, 0, 0.5], ["Ge", "2g", 0, 0.5, 0.8595]], "relaxed_in": "r²SCAN", "starting_structure": "a calculated one from the Alexandria database"}, "values": {"mean_charges_e": {"La": 1.61, "Pt": -1.3, "Al": 1.51, "Ge": -0.21}, "charges_of_unlike_sites_e": {"Ge1": 0.31, "Ge2": 0.32, "Ge3": -0.73}, "mean_basin_volumes_Å3": {"La": 21.2, "Pt": 23.7, "Al": 9.8, "Ge": 18.1}}, "ground_state": {"method": "r²SCAN", "program": "our DFT code", "energy_above_hull_meV_per_atom": 59, "magnetic_order": "none"}, "run_times": {"this_property": ["Our DFT code, r²SCAN single point with Bader charges (10 atoms, 432 k-points): 39 s on 4 vCPUs (AMD EPYC)."]}}